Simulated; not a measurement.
{"formula": "SiSe2", "space_group": "P2_1/c", "property": "Seebeck coefficient against doping and temperature", "of": {"carriers": "electrons"}, "method": {"name": "Boltzmann equation at a constant relaxation time, on r²SCAN's bands with spin–orbit coupling and without rVV10", "program": "The DFT code and BoltzTraP2 26.3.1", "known_error": "In our only tests with gaps over 1 eV in r²SCAN, on three oxides and TiCoSb, whose gaps reach 2.2 eV, it fell short of all 14 measured coefficients, typically by a third. Our checks add no k-points between the lines that a note describes, so a value can occasionally be off by several times what they show, above all where many bands cross near an edge, as in a supercell."}, "notes": ["Each mass is that of one parabolic band with as many electrons and the same conductivity or Seebeck coefficient.", "The values without an axis are for grains of all orientations side by side. In so low a symmetry the axes are the conductivity's principal ones, which are found anew at each doping and temperature.", "While one sign of carrier conducts, the coefficient depends on how the relaxation time changes with energy, and not on its length. The second set of values has scattering in proportion to the density of states, which in doped crystals missed measurements by more, nearly always falling short, and sometimes had the wrong sign.", "The highest power factor is sought among the dopings of 10¹⁷ to 10²¹ per cm³ that give the coefficient the carriers' own sign, and leave the Fermi level within 0.5 eV of the gap.", "Doping only moves the Fermi level in the static crystal's bands, which is crude at 10²¹ per cm³. Phonon drag and polarons are left out, and whether the crystal can be so doped or so heated isn't calculated.", "The remaining notes are on the crystal's structure and ground state.", "The gap in r²SCAN+rVV10 is typically 20 to 30% too narrow, by our tests."], "structure": {"cell": {"a": 6.302, "b": 16.984, "c": 6.173, "beta": 100.23}, "sites": [["Si", "4e", 0.1231, 0.0644, 0.1221], ["Si", "4e", 0.3649, 0.1951, 0.3578], ["Se", "4e", 0.0084, 0.0488, 0.7524], ["Se", "4e", -0.0024, 0.6809, 0.2584], ["Se", "4e", 0.4929, 0.1918, 0.7288], ["Se", "4e", 0.4856, 0.0778, 0.2434]], "relaxed_in": "r²SCAN+rVV10", "starting_structure": "a calculated one from the Materials Cloud three-dimensional crystals database, as copied in the data set Massive Atomic Diversity"}, "values": {"net_doping_per_cm3": [1e+18, 1e+19, 1e+20, 1e+21], "seebeck_coefficient_microvolt_per_K": {"300 K": [-591, -394, -206, -49], "600 K": [-671, -473, -277, -95], "900 K": [-714, -515, -318, -130]}, "seebeck_coefficient_with_scattering_by_density_of_states_microvolt_per_K": {"300 K": [-544, -348, -173, -37], "600 K": [-642, -444, -251, -64], "900 K": [-680, -482, -284, -88]}, "seebeck_coefficient_by_axis_microvolt_per_K": {"best conducting": {"300 K": [-591, -394, -207, -48], "600 K": [-670, -471, -275, -102], "900 K": [-710, -512, -315, -140]}, "second": {"300 K": [-606, -409, -221, -53], "600 K": [-687, -489, -292, -93], "900 K": [-727, -529, -330, -124]}, "third": {"300 K": [-574, -376, -186, -41], "600 K": [-651, -452, -257, null], "900 K": [-696, -498, -301, null]}}, "conductivity_over_relaxation_time_1e18_per_ohm_m_s": {"300 K": [0.019, 0.18, 1.8, 17], "600 K": [0.017, 0.17, 1.7, 16], "900 K": [0.016, 0.16, 1.6, 15]}, "conductivity_over_relaxation_time_by_axis_1e18_per_ohm_m_s": {"best conducting": {"300 K": [0.023, 0.23, 2.2, 21], "600 K": [0.021, 0.21, 2.1, 20], "900 K": [0.02, 0.2, 2.0, 19]}, "second": {"300 K": [0.017, 0.17, 1.7, 20], "600 K": [0.018, 0.18, 1.9, 19], "900 K": [0.019, 0.19, 1.9, 17]}, "third": {"300 K": [0.015, 0.15, 1.4, 9.9], "600 K": [0.012, 0.12, 1.2, null], "900 K": [0.01, 0.1, 1.0, null]}}, "fermi_level_above_the_conduction_band_bottom_eV": {"300 K": [-0.11, -0.05, 0.02, 0.17], "600 K": [-0.28, -0.16, -0.04, 0.16], "900 K": [-0.47, -0.29, -0.1, 0.13]}, "conductivity_mass_in_electron_masses": {"300 K": [1.5, 1.5, 1.6, 1.7], "600 K": [1.6, 1.6, 1.7, 1.8], "900 K": [1.7, 1.7, 1.8, 1.9]}, "seebeck_mass_in_electron_masses": {"300 K": [2.1, 2.1, 2.2, 1.6], "600 K": [2.0, 2.0, 2.0, 1.7], "900 K": [1.8, 1.8, 1.8, 1.7]}, "highest_power_factor_over_relaxation_time_1e10_W_per_m_K2_s": {"300 K": 8.4, "600 K": 18, "900 K": 26}, "doping_at_that_power_factor_per_cm3": {"300 K": 2e+20, "600 K": 4e+20, "900 K": 6e+20}, "seebeck_coefficient_at_that_power_factor_microvolt_per_K": {"300 K": -147, "600 K": -163, "900 K": -168}, "gap_of_these_bands_eV": 2.66}, "ground_state": {"method": "r²SCAN+rVV10", "program": "dft", "energy_above_hull_meV_per_atom": 0, "magnetic_order": "none"}, "notes_on_the_results": {"notes": ["The bands have a gap of 2.66 eV, against a gap of 2.67 eV without spin–orbit coupling.", "The sums count the calculated bands' states within 1.2 eV of the band edges, with BoltzTraP2's limit on the Fermi function's argument (fd._FD_XMAX) set to 60. For the second set, our script finds the mean squared velocity at each energy in bins of 0.005 meV, on up to eight randomly shifted k-meshes.", "BoltzTraP2 interpolated the bands from 675 k-points that symmetry leaves distinct, and misses further points near the edges by about 2 meV. The crystal's lattice planes lie up to 17.0 Å apart, so each k-point near a band edge was put on a line of 16 across the zone, at right angles to those planes. As a check, the sums were repeated with lines of half as many, and with a Fourier series that is smoother from one line to the next, each time with other random shifts. That changes the given tables of Seebeck coefficients and conductivities by 5% or less, with a coefficient's size taken as at least 86 μV/K and at most 500. Any that it changes by over 5%, or doesn't give, is null, as is an axis's coefficient wherever its conductivity is. So is any mass or power factor that rests on one, or itself changes by over 10%, or whose best doping isn't settled."]}, "run_times": {"this_property": ["r²SCAN single point, 2 runs (24 atoms): 21 s (16 k-points) and 58 s (64 k-points) on 4 vCPUs (Intel Xeon 6975P-C).", "r²SCAN single point with band energies, 3 runs (24 atoms, 16 k-points): from 25 s (bands at 12 k-points) to 80 s (bands at 30 k-points) on 4 vCPUs, summing to 2.8 min.", "r²SCAN+SOC single point with band energies, 3 runs (24 atoms, 16 k-points): from 46 s (bands at 28 k-points) to 2.4 min (bands at 116 k-points) on 16 vCPUs (AMD EPYC), summing to 4.2 min.", "r²SCAN+SOC single point with band energies, 4 runs (24 atoms, 16 k-points): from 6.5 min (bands at 133 k-points) to 7.3 min (bands at 132 k-points) on 16 vCPUs (Intel Xeon), summing to 28 min.", "BoltzTraP2, band interpolation and Boltzmann transport, 3 runs (24 atoms, 24 bands): from 17 s (357 irreducible k-points) to 40 s (675 irreducible k-points) on 4 vCPUs (Intel Xeon), summing to 92 s.", "Together these used 8.9 vCPU-hours."]}}